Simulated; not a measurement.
{"formula": "La6Ir2SeS3", "space_group": "C2/m", "property": "optical response and colour of a metal", "method": {"name": "r²SCAN+rVV10", "program": "dft", "known_error": "In our tests on 21 metals, its reflectance near 633 nm missed the measured one by 4 percentage points in the median, but by 19 to 28 in copper, TiN and AuAl₂, and in an earlier test by 38 in VN."}, "notes": ["The spectrum is that of independent particles, without local fields or spin–orbit coupling. The free electrons' damping isn't calculated, but taken as 0.1 eV. The transitions between bands are smeared by 0.1 eV, and their lifetimes, which would smooth peaks and dips, are left out.", "A reflectance is a flat surface's at normal incidence, and the colour is that of its mirror reflection in daylight. They and ε are means over polarisations. The film is free-standing and has that mean ε, and the sunlight is AM1.5G. The sphere is far smaller than the wavelength, and a value for a range is a mean over photon energy. The dip is the lowest clear local minimum from 390 to 750 nm, and its place is only rough.", "r²SCAN+rVV10 misplaces the f levels of La, so the transitions from or to them are unreliable.", "The lowest plasmon is taken as the first energy at which ε₁ rises through zero with an ε₂ under 2, or under 5 if that zero is sharp. The strongest peak of energy loss can lie far higher. Over 8 eV ε₁ often grazes zero, so the plasmon can be many eV wide, and another zero could have counted. Its energy hasn't been tested against measurement."], "values": {"unscreened_plasma_energy_of_free_electrons_eV": 2.17, "least_unscreened_plasma_energy_over_polarisations_eV": 1.66, "polarisation_of_plasmon_and_onset": "in the direction in which the crystal conducts best", "lowest_plasmon_eV": 11.75, "interband_onset_eV": null, "reflectance_percent": {"450 nm": 36, "550 nm": 27, "633 nm": 20, "650 nm": 19}, "permittivity_at_633_nm": {"ε1": 5.5, "ε2": 3.0}, "dip_in_reflectance": {"wavelength_nm": 670, "reflectance_percent": 19}, "interband_ε2": {"0.5 eV": 42, "0.75 eV": 30, "1 eV": 15, "1.25 eV": 9.1, "1.5 eV": 5.2, "2 eV": 2.9, "3 eV": 9.2, "5 eV": 7.9}, "colour_CIELAB": {"L*": 59, "a*": -4, "b*": -12, "C*": 13}, "sunlight_absorbed_by_an_opaque_piece_percent": 62, "daylight_through_a_10_nm_film_percent": 60, "width_of_hyperbolic_range_eV": 0.0, "absorption_of_a_small_sphere_in_water_um2_per_um3": {"400 to 700 nm": 8.8, "700 to 1350 nm": 14}, "mean_interband_ε2_from_800_to_2500_nm": 19}, "structure": {"cell": {"a": 18.453, "b": 4.15, "c": 8.62, "beta": 104.81}, "sites": [["La", "4i", 0.1712, 0, 0.5775], ["La", "4i", 0.172, 0, 0.1032], ["La", "4i", 0.492, 0, 0.737], ["Ir", "4i", 0.333, 0, 0.667], ["Se", "2a", 0, 0, 0], ["S", "2c", 0, 0, 0.5], ["S", "4i", 0.3405, 0, 0.1615]], "relaxed_in": "r²SCAN+rVV10", "starting_structure": "a calculated one from the Alexandria database"}, "ground_state": {"method": "r²SCAN+rVV10", "program": "dft", "energy_above_hull_meV_per_atom": 29, "magnetic_order": "none"}, "notes_on_the_results": {"notes": ["The free electrons' plasma energy is 2.17 eV (2.5 along b, 2.3 nearly perpendicular to the ab plane and 1.7 at 7° from a). The plasmon is given for light polarised in the direction in which the crystal conducts best. That polarisation's ε₁ first rises through zero at 1.56 eV, but with an ε₂ of 4.6 that is too damped to count as a plasmon. With such a loss a zero counts only if its width is under a fifth of its energy, and this one's width is 0.58 eV. The lowest zero that is sharp, or has little loss, is the plasmon at 11.75 eV.", "Up to 8 eV, the mean ε₂ of the transitions between bands has local peaks of 11 at 3.4 eV and 9.5 at 6.2 eV. For light polarised in the direction in which the crystal conducts best, the ε₂ of the transitions between bands is already over 1 at 0.3 eV, the lowest energy that is looked at, so no onset is given. A clear window, in which it stays under 1 just above the plasmon, is looked for only where the plasmon lies under 5 eV.", "Between 0.5 and 5 eV, a small sphere of it in water absorbs with its most prominent peak at 1.44 eV, where its cross-section for each volume is 21 μm² per μm³ and ε is −2.0 + 5.7i for the polarisation that absorbs most. By 5 eV that cross-section has risen further, to 42. The sphere's plasmon needs ε₁ near −3.5 and a small ε₂.", "From 1.12 eV to 1.55 eV, ε₁ is negative for one polarisation and positive for another, and that is the widest of several such stretches. But to count as hyperbolic it has to be larger in size than ε₂ in both, and no such range is 0.05 eV wide. Within that stretch it comes nearest at 1.48 eV, where ε is −1.2 + 5.3i along b and 1.4 + 6.4i at 27° from a."]}, "run_times": {"this_property": ["r²SCAN+rVV10 single point with independent-particle optics (12 atoms, 192 k-points, 96-point k-mesh for the optics, 238 bands, k·p interpolation between the k-points): 76 s on 16 vCPUs (AMD EPYC)."]}}